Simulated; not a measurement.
{"formula": "YCuZn", "space_group": "P-62m", "property": "optical response and colour of a metal", "method": {"name": "r²SCAN", "program": "dft", "known_error": "In our tests on 21 metals, its reflectance near 633 nm missed the measured one by 4 percentage points in the median, but by 19 to 28 in copper, TiN and AuAl₂, and in an earlier test by 38 in VN."}, "notes": ["The spectrum is that of independent particles, without local fields or spin–orbit coupling. The free electrons' damping isn't calculated, but taken as 0.1 eV. The transitions between bands are smeared by 0.1 eV, and their lifetimes, which would smooth peaks and dips, are left out.", "A reflectance is a flat surface's at normal incidence, and the colour is that of its mirror reflection in daylight. They and ε are means over polarisations. The film is free-standing and has that mean ε, and the sunlight is AM1.5G. The sphere is far smaller than the wavelength, and a value for a range is a mean over photon energy. The dip is the lowest clear local minimum from 390 to 750 nm, and its place is only rough.", "r²SCAN puts the filled d bands of Cu too high, so any transitions from them begin too low, in a true metal by some tenths of an eV.", "The lowest plasmon is taken as the first energy at which ε₁ rises through zero with an ε₂ under 2, or under 5 if that zero is sharp. The strongest peak of energy loss can lie far higher. Over 8 eV ε₁ often grazes zero, so the plasmon can be many eV wide, and another zero could have counted. Its energy hasn't been tested against measurement."], "structure": {"cell": {"a": 7.043, "c": 3.885}, "sites": [["Y", "3f", 0.4133, 0, 0], ["Cu", "1a", 0, 0, 0], ["Cu", "2d", "1/3", "2/3", 0.5], ["Zn", "3g", 0.7625, 0, 0.5]], "relaxed_in": "r²SCAN", "starting_structure": "a calculated one from the Alexandria database"}, "values": {"unscreened_plasma_energy_of_free_electrons_eV": 4.43, "least_unscreened_plasma_energy_over_polarisations_eV": 3.71, "polarisation_of_plasmon_and_onset": "along c", "lowest_plasmon_eV": 13.06, "interband_onset_eV": null, "reflectance_percent": {"450 nm": 55, "550 nm": 51, "633 nm": 47, "650 nm": 48}, "permittivity_at_633_nm": {"ε1": -0.09, "ε2": 13}, "dip_in_reflectance": {"wavelength_nm": 630, "reflectance_percent": 47}, "interband_ε2": {"0.5 eV": 88, "0.75 eV": 57, "1 eV": 33, "1.25 eV": 18, "1.5 eV": 14, "2 eV": 14, "3 eV": 8.9, "5 eV": 5.9}, "plasmonic_quality_−ε1/ε2_at_633_nm": 0.01, "colour_CIELAB": {"L*": 77, "a*": -3, "b*": -4, "C*": 5}, "sunlight_absorbed_by_an_opaque_piece_percent": 37, "daylight_through_a_10_nm_film_percent": 28, "width_of_hyperbolic_range_eV": 0.0, "absorption_of_a_small_sphere_in_water_um2_per_um3": {"400 to 700 nm": 21, "700 to 1350 nm": 6.5}, "mean_interband_ε2_from_800_to_2500_nm": 38}, "ground_state": {"method": "r²SCAN", "program": "dft", "energy_above_hull_meV_per_atom": 8, "magnetic_order": "none"}, "notes_on_the_results": {"notes": ["The free electrons' plasma energy is 4.43 eV (3.7 across c and 5.6 along c). The plasmon is given for light polarised along c, where the crystal conducts best. That polarisation's ε₁ first rises through zero at 3.11 eV, but with an ε₂ of 6.4 that is too damped to count as a plasmon. The lowest zero that is sharp, or has little loss, is the plasmon at 13.06 eV.", "Up to 8 eV, the mean ε₂ of the transitions between bands has local peaks of 17 at 2.4 eV and 6.7 at 5.4 eV. For light polarised along c, the ε₂ of the transitions between bands is already over 1 at 0.3 eV, the lowest energy that is looked at, so no onset is given. A clear window, in which it stays under 1 just above the plasmon, is looked for only where the plasmon lies under 5 eV.", "At 633 nm, by axis, ε is 0.38 + 14i across c and −1.0 + 11i along c.", "Between 0.5 and 5 eV, a small sphere of it in water absorbs with its most prominent peak at 4.71 eV, where its cross-section for each volume is 96 μm² per μm³ and ε is −2.6 + 4.5i for the polarisation that absorbs most. The sphere's plasmon needs ε₁ near −3.5 and a small ε₂.", "From 3.11 eV to 3.65 eV, ε₁ is negative for one polarisation and positive for another, and that is the widest of several such stretches. But to count as hyperbolic it has to be larger in size than ε₂ in both, and no such range is 0.05 eV wide. Within that stretch it comes nearest at 3.32 eV, where ε is −3.1 + 8.6i across c and 2.0 + 8.2i along c."]}, "run_times": {"this_property": ["r²SCAN single point with independent-particle optics (9 atoms, 396 k-points, 129 bands, k·p interpolation between the k-points): 94 s on 4 vCPUs (AMD EPYC)."]}}